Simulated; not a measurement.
{"formula": "Ni0.625Cr0.375O", "space_group": "Fm-3m", "property": "random alloy", "of": {"alloy": "Ni1-xCrxO", "x": 0.375}, "method": {"name": "r²SCAN+U (U = 1 eV on Cr and 2.4 eV on Ni) on a special quasirandom cell of 64 atoms, at 0 K and without the entropy of mixing; the gap is HSE06's without spin–orbit coupling, from that cell's highest filled level to its lowest empty one", "program": "The DFT code, and icet 4.0 for the arrangement", "known_error": "In our tests on 44 magnetic insulators of 3d metals, HSE06 missed the measured gap, mostly an edge of absorption, by 0.7 eV on average, and was usually too wide."}, "notes": ["Those differ slightly, which adds to the error of any difference between the runs, and can by itself fail a check.", "The gap is that of one small arrangement, whose outermost levels may lie on a few atoms, so it can differ in a larger cell.", "HSE06 can hold up the moments of an open d shell, and open a false gap in a compound that is really a metal, or make a real gap far too wide.", "r²SCAN+U can choose the wrong magnetic order for an end member, or give one to a crystal that really has none.", "The distances are means over each shared site's 6 nearest atoms in the structure that is given, and leave out any bond that the cell has formed since.", "The formation energy is relative to Cr's fitted energy, Ni's fitted energy and O₂'s fitted energy."], "caution": "Some of these results are doubtful; see the notes after them.", "values": {"band_gap_eV": 1.15, "mixing_energy_meV_per_atom": 55.3, "interaction_parameter_eV_per_shared_site": 0.472, "formation_energy_eV_per_atom": -1.368, "net_spin_moment_μB_per_atom": 0.0, "mean_sizes_of_spin_moments_in_atomic_spheres_μB": {"Cr": 2.91, "Ni": 1.6, "O": 0.06}, "density_g_per_cm3": 6.04, "volume_Å3_per_atom": 9.92, "volume_above_vegards_law_percent": -1.0, "mean_lengths_of_the_given_structures_bonds_Å": {"Ni–O": 2.14, "Cr–O": 2.21}}, "structure": {"cell": {"a": 4.317}, "sites": [[{"Ni": 0.625, "Cr": 0.375}, "4a", 0, 0, 0], ["O", "4b", 0.5, 0.5, 0.5]], "relaxed_in": "r²SCAN+U", "starting_structure": "one between the relaxed NiO and CrO, both begun in the structure of NiO, which is a measured one from the Crystallography Open Database"}, "ground_state": {"method": "r²SCAN+U", "program": "dft", "energy_above_hull_meV_per_atom": 285}, "notes_on_the_results": {"notes": ["The cell didn't keep the structure that is given, since it was strained by 9%, so its values are those of a distorted form.", "CrO relaxes far from this structure, into space group Pmmn, and the mixing energy and Vegard's law are taken from that form.", "Among measured and predicted phases the hull is of Cr2O3 (R-3c), NiO (Fm-3m) and Ni, and lies 230 meV per atom below those end members.", "The cell's spins were started in the antiferromagnetic order that was found for CrO, with its ions' orbitals filled as in the end members. No other start was tried, so a lower state may exist, and a real alloy's spins may be disordered. The mixing energy is taken from each end member's own lowest state, which for NiO is antiferromagnetic.", "The search for the arrangement kept half of the Cr atoms on the sites of each direction of spin, as a random alloy has them on average.", "The structure is the supercell's average, in NiO's symmetry, and the atoms lie up to 0.49 Å from its sites. A learned potential took the relaxation's first steps, and DFT finished it.", "The lowest calculated mixture of competing phases rests on the fitted energy of Ni, with which that metal's compounds are usually off by 0.1 eV for each of its atoms, and seldom by over 0.3. Alloys and other metal-rich compounds of Ni are left out in r²SCAN+U, and one of them might lower the mixture."]}, "run_times": {"this_property": ["r²SCAN+U single point, 10 runs: from 2 s (2 atoms, 8×8×8 k-mesh, light settings) to 7 s (4 atoms, 1,323 k-points, spin-polarised) on 4 vCPUs (Intel Xeon), summing to 35 s.", "r²SCAN+U single point (64 atoms, 64 k-points, spin-polarised): 16 min on 16 vCPUs (Intel Xeon).", "r²SCAN+U relaxation, 2 runs (spin-polarised, 5 steps): 7 s (4 atoms, 256 k-points) and 10 s (2 atoms, 8×8×8 k-mesh) on 4 vCPUs (Intel Xeon).", "r²SCAN+U relaxation (64 atoms, 16 k-points, spin-polarised, 6 steps): 2.3 min on 16 vCPUs (Intel Xeon).", "r²SCAN+U single point with band energies, 2 runs (4 atoms, 1,323 k-points, spin-polarised): 10 s (bands at 35 k-points) and 11 s (bands at 156 k-points) on 4 vCPUs (Intel Xeon).", "r²SCAN+U single point with band energies, 2 runs (64 atoms, 64 k-points, spin-polarised): 13 min (bands at 42 k-points) and 21 min (bands at 130 k-points) on 16 vCPUs (Intel Xeon).", "The learned potential PET-OMat, first guess at the structure, which DFT may not use (2 atoms): 12 s on 4 vCPUs (AMD EPYC).", "r²SCAN+U single point, 32 runs (spin-polarised): from 4 s (2 atoms, 432 k-points) to 18 s (8 atoms, 256 k-points, light settings) on 4 vCPUs (AMD EPYC), summing to 4.0 min.", "r²SCAN+U single point (8 atoms, 256 k-points, spin-polarised, light settings): 8 s on 16 vCPUs (AMD EPYC).", "r²SCAN+U search for the lowest filling of the orbitals, 3 runs (spin-polarised, light settings): from 2 s to 6 s (both of those: 2 atoms, 5×5×5 k-mesh) on 4 vCPUs (AMD EPYC), summing to 12 s.", "r²SCAN+U relaxation, 13 runs (spin-polarised): from 7 s (4 atoms, 192 k-points, 2 steps) to 38 s (2 atoms, 17×17×17 k-mesh, 9 steps) on 4 vCPUs (AMD EPYC), summing to 3.4 min.", "r²SCAN+U relaxation, 6 runs (spin-polarised): from 8 s (4 atoms, 800 k-points, 2 steps) to 20 s (4 atoms, 4,950 k-points, 5 steps) on 16 vCPUs (AMD EPYC), summing to 84 s.", "r²SCAN+U single point (4 atoms, 864 k-points, spin-polarised, light settings): 7 s on 4 vCPUs (AMD EPYC).", "r²SCAN+U single point with band energies (8 atoms, 400 k-points, bands at 130 k-points, spin-polarised): 9 s on 16 vCPUs (AMD EPYC).", "r²SCAN+U single point with band energies, 2 runs (8 atoms, 400 k-points, spin-polarised): 14 s (bands at 27 k-points) and 14 s (bands at 14 k-points) on 4 vCPUs (AMD EPYC).", "The learned potential PET-OMat, relaxations of the shaken end members, with the choice of their supercell (64 atoms): 26 s on 4 vCPUs (AMD EPYC).", "icet and the learned potential PET-OMat, search for a special quasirandom structure, and its relaxation to start DFT from, 2 runs (64 atoms): 41 to 43 s each on 4 vCPUs (AMD EPYC).", "r²SCAN+U relaxation, unconverged, 2 runs (64 atoms, 16 k-points, spin-polarised, 6 steps): 8.1 to 26 min each on 16 vCPUs (Intel Xeon).", "HSE06 single point with band energies (64 atoms, 8 k-points, bands at 2 k-points, spin-polarised): 7.4 min on 32 vCPUs (Intel Xeon).", "Together these used 28 vCPU-hours.", "Its runs, timed or not, include those on its pure end members."]}}